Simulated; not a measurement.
{"formula": "Rb2Na4Co2O5", "space_group": "P4_2/mnm", "property": "band gap and magnetic moments under pressure", "method": {"name": "r²SCAN+U (U = 2.3 eV on Co), from cells of slightly less and more volume with the shape and atoms relaxed, at 0 K", "program": "dft", "known_error": "In our tests of r²SCAN on nine mostly stiff crystals without moments, the gap's dE/d ln V was on average 1.0 eV from the measured one and its dE/dP 7 meV per GPa, though a soft crystal's error per GPa can be many times that, and those tests say nothing of a magnet's slopes."}, "notes": ["The remaining notes are on the crystal's structure and ground state.", "In our tests on oxides, the gap in r²SCAN with a U missed measured ones by 0.5 eV on average, and was about as often too wide as too narrow.", "r²SCAN+U can choose the wrong magnetic order, or give one to a crystal that really has none."], "values": {"gap_slope_with_pressure_meV_per_GPa": 84.4, "gap_slope_with_log_volume_eV": -3.95, "least_direct_gap_slope_with_log_volume_eV": -3.93, "log_moment_slope_with_log_volume": 0.08, "hydrostatic_bulk_modulus_GPa": 46.9}, "structure": {"cell": {"a": 6.44, "c": 10.134}, "sites": [["Rb", "4f", 0.304, 0.304, 0], ["Na", "4d", 0, 0.5, 0.25], ["Na", "4e", 0, 0, 0.2234], ["Co", "4g", 0.2098, 0.7902, 0], ["O", "2a", 0, 0, 0], ["O", "8j", 0.2213, 0.2213, 0.3322]], "relaxed_in": "r²SCAN+U (U = 2.3 eV on Co)", "starting_structure": "a measured one from the Crystallography Open Database"}, "ground_state": {"method": "r²SCAN+U", "program": "dft", "energy_above_hull_meV_per_atom": 0, "band_gap_eV": 2.41, "magnetic_order": "antiferromagnetic"}, "notes_on_the_results": {"notes": ["With 2% less and more volume (steps of 0.02 in ln V), and the shape and atoms relaxed, in the same magnetic order, the pressure changes by +0.98 and −0.90 GPa, which is a bulk modulus of 46.9 GPa. Each 1% of volume changes a by 0.26% and c by 0.47%.", "The r²SCAN+U gap changes by +79 meV when squeezed and by −79 meV when stretched, so dE/d ln V is −3.95 eV and dE/dP is 84.4 meV per GPa.", "The least direct gap changes by +79 meV when squeezed and by −78 meV when stretched, so its dE/d ln V is −3.93 eV and its dE/dP is 83.8 meV per GPa.", "The integral of the spin density's size, which is 0.48 μB per atom, changes by −0.17% when squeezed and by +0.16% when stretched, so d ln m/d ln V is 0.08."]}, "run_times": {"this_property": ["r²SCAN+U relaxation in a fixed cell, 6 runs (26 atoms, 96 k-points, spin-polarised): from 46 s (1 step) to 94 s (5 steps) on 16 vCPUs (AMD EPYC), summing to 6.6 min.", "r²SCAN+U single point with band energies, 3 runs (26 atoms, 96 k-points, spin-polarised): from 47 s (bands at 29 k-points) to 76 s (bands at 74 k-points) on 16 vCPUs (AMD EPYC), summing to 3.1 min.", "Together these used 2.6 vCPU-hours."]}}